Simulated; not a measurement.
{"material": "amorphous SiO₂/largely crystalline HfO₂ with an oxide layer of 75% Ba and 25% Rb", "family": "dipole layers between amorphous silica and largely crystalline hafnia", "design": {"dopant": "Ba", "codopant": "Rb", "share": 25}, "added_cations_1e14_per_cm2": {"Ba": 5.44, "Rb": 1.81}, "method": "Learned potentials made this structure. NEP89 quenched the two films, and PET-MAD relaxed them, and then, with every mass set to 25 u, melted the middle of the stack at 5000 K, held it at 3200 K for 4.5 ps, cooled it to 1400 K in 9 ps and then to 100 K, and relaxed it. r²SCAN at 500 eV (PAW, Γ point, dipole correction) then relaxed it for up to 12 steps, towards 0.12 eV/Å. Atoms tagged 0 stayed where the potentials put them, and those tagged 2 moved as one body. The undoped stacks' and crystalline oxides' values were calculated beforehand in the DFT code, with the same PAW files. A threshold shift is the vacuum step of a blank, which is the same stack with a layer of HfO₂, less this stack's.", "check_against_measurements": "This method missed its check: for six elements, differences between mean shifts were 0.32 V off, where 0.25 was allowed and predicting no change gives 0.44. That supports a large change's direction, and not its size. The other quantities are unchecked. No measured shift was compared for Ba. No measured shift was compared for Rb.", "limits": "There is no silicon channel, gate metal or fixed charge, and the layer was put at the interface by hand. The potentials have no explicit long-range electrostatics. PET-MAD's energies favour large dipoles more than r²SCAN's do, so it probably exaggerates differences between layers. The slab's free faces can set its gap. The melt's height is fixed by an assumed volume for each oxide, which the added thickness mostly repeats.", "note": "This is one small glass. Its step scatters from glass to glass by 0.6 to 1.2 V, depending on the layer, so only the mean of many is a prediction. A state's shares are as the DFT code divides it among the atoms, and another division would give other shares.", "zero_of_the_shifts": "The blank only adds HfO₂ to HfO₂, which should shift nothing, yet its vacuum step lies 0.26 ± 0.05 V from that of the stack with no layer, for an unknown cause. So the zero of these shifts is unsure by about that much, and those from the blank were mostly more negative than the measured ones.", "threshold_shift_of_all_cells_V": {"mean": -1.419, "standard_error": 0.091, "cells": 123, "mean_from_the_stack_with_no_layer": -1.155}, "r2SCAN": {"vacuum_step_hafnia_less_silica_eV": 0.613, "slab_gap_eV": 3.453, "highest_filled_state_shares": {"Si": 0.0, "O": 0.93, "Hf": 0.05, "Ba": 0.02, "Rb": 0.0}, "lowest_empty_state_shares": {"Si": 0.26, "O": 0.72, "Hf": 0.0, "Ba": 0.02, "Rb": 0.0}, "threshold_shift_V": -2.009, "largest_force_left_eV_per_angstrom": 0.09, "dopants": {"Ba": {"effective_coordination_number": 4.72, "oxygen_bond_angstrom": 2.657, "share_of_its_oxygens_on_Si": 0.63, "share_of_its_oxygens_on_Hf": 0.41}, "Rb": {"effective_coordination_number": 6.0, "oxygen_bond_angstrom": 2.957, "share_of_its_oxygens_on_Si": 0.79, "share_of_its_oxygens_on_Hf": 0.29}}, "Si_O_Si_bridges": 44, "oxygens_on_one_Si": 8, "O_O_bonds": 0}, "structure_from_the_learned_potentials": {"cell_angstrom": [10.5, 10.5, 29.0], "elements": "Si O O Si O O O O O O O O O O Si O O O O Si O Si O Si O O O Si O O Si O Si Si O O O O O Si O O Si Si Si Si Si O O O O O O Si Si O O O Si Si Si Si O O O O O O Si Si O O O O Hf O O Hf Hf O O Hf O O O O O Hf Hf O O Hf Hf O O Hf O O O O O Hf O O O Hf Hf Hf O O Hf O O O Hf O O O O O O O O Hf O Hf Hf Hf Hf O O O O O O O O Hf Hf Hf Hf O O O O O Ba O Ba Ba O O Ba Rb Ba Rb Ba O O", "tags": "100111110011010010000000101011011001100100010100000110010011110011111001221221222221111112221121211121212221121212221122112211212111221212221111111111111111111", "positions_angstrom": [[5.995, 5.912, 9.564], [6.033, 1.217, 6.125], [3.886, 8.082, 8.441], [2.016, 4.879, 13.238], [1.108, 1.498, 12.06], [8.953, 4.771, 11.433], [10.082, 0.497, 9.842], [6.69, 4.637, 10.203], [4.447, 2.524, 7.851], [1.002, 2.716, 5.088], [10.472, 7.018, 11.454], [7.502, 2.517, 11.43], [8.086, 0.843, 7.81], [1.396, 7.822, 9.492], [3.244, 1.565, 8.381], [6.092, 9.52, 7.657], [1.81, 0.913, 14.584], [9.304, 9.105, 7.86], [6.905, 5.936, 5.853], [1.547, 9.244, 5.692], [5.449, 5.414, 8.104], [9.769, 4.477, 8.32], [0.288, 3.91, 7.22], [2.596, 6.413, 5.815], [6.987, 8.339, 11.992], [10.462, 9.365, 5.412], [7.924, 9.673, 9.964], [6.982, 0.121, 6.827], [1.688, 6.1, 14.152], [4.726, 6.294, 10.546], [2.14, 1.703, 5.703], [1.096, 4.718, 11.836], [3.96, 6.649, 11.967], [4.805, 9.402, 8.628], [7.857, 9.764, 5.759], [8.848, 3.441, 9.169], [2.647, 7.525, 11.677], [8.753, 5.523, 7.63], [1.642, 5.239, 5.217], [2.28, 1.715, 13.26], [5.622, 3.816, 5.952], [9.032, 7.354, 5.796], [8.516, 5.862, 6.066], [6.852, 8.588, 10.413], [4.952, 2.414, 6.301], [0.019, 0.378, 11.505], [9.152, 8.893, 6.224], [4.192, 6.049, 5.795], [2.104, 0.169, 5.151], [2.278, 7.878, 5.11], [9.487, 4.816, 5.205], [2.854, 2.052, 9.809], [0.911, 9.473, 11.553], [5.515, 5.344, 6.468], [2.284, 7.912, 8.192], [5.387, 9.314, 10.153], [2.138, 6.531, 7.37], [2.01, 1.713, 7.339], [8.931, 10.353, 8.884], [1.223, 8.007, 11.08], [10.362, 5.435, 11.095], [8.004, 3.712, 10.571], [3.814, 0.082, 8.219], [1.738, 9.137, 7.295], [0.184, 5.208, 9.483], [9.285, 0.264, 12.485], [6.926, 7.231, 9.518], [3.843, 1.614, 12.951], [6.459, 7.682, 13.453], [0.465, 4.179, 5.63], [3.65, 2.209, 5.353], [4.835, 7.437, 13.057], [7.205, 10.025, 23.846], [1.957, 3.014, 23.863], [7.216, 8.113, 19.669], [1.958, 10.019, 23.851], [4.401, 6.511, 23.912], [2.259, 8.236, 19.727], [5.83, 3.014, 22.372], [9.645, 3.018, 23.909], [7.205, 3.022, 23.839], [0.585, 10.02, 22.379], [9.646, 6.521, 23.903], [0.831, 10.021, 20.17], [8.946, 10.151, 16.56], [6.236, 10.029, 20.205], [3.693, 1.303, 18.565], [6.834, 10.255, 16.193], [6.985, 4.737, 19.785], [1.957, 6.521, 23.862], [4.401, 3.009, 23.907], [0.587, 3.021, 22.388], [1.857, 4.898, 19.731], [8.232, 6.244, 19.177], [9.97, 4.769, 22.094], [4.78, 10.002, 18.492], [1.993, 8.267, 21.899], [0.964, 8.373, 18.065], [6.562, 8.882, 14.528], [9.074, 8.619, 19.175], [7.242, 8.269, 21.894], [10.008, 6.815, 18.38], [9.968, 8.27, 22.088], [0.73, 6.638, 20.242], [1.996, 4.772, 21.906], [8.5, 8.27, 23.476], [3.249, 1.262, 23.484], [7.219, 1.444, 19.707], [3.082, 4.542, 18.205], [7.243, 4.777, 21.89], [2.133, 1.08, 19.761], [4.4, 10.012, 23.91], [5.931, 6.556, 20.224], [9.646, 10.02, 23.902], [8.496, 1.269, 23.473], [7.24, 1.27, 21.888], [0.912, 1.245, 18.025], [0.252, 4.841, 18.469], [9.969, 1.272, 22.089], [4.714, 1.262, 22.088], [3.724, 8.203, 18.199], [9.277, 3.186, 16.678], [4.719, 4.766, 22.097], [3.249, 8.261, 23.485], [5.974, 2.969, 20.302], [4.417, 6.06, 18.167], [8.497, 4.769, 23.476], [10.113, 10.049, 18.198], [5.831, 10.015, 22.377], [6.473, 0.884, 17.968], [3.377, 9.893, 20.084], [3.198, 6.434, 19.913], [1.993, 1.274, 21.9], [4.717, 8.263, 22.094], [5.967, 4.782, 18.126], [7.207, 6.52, 23.855], [2.054, 3.354, 13.792], [0.588, 6.52, 22.385], [5.836, 6.516, 22.382], [3.252, 4.762, 23.49], [10.012, 2.886, 18.392], [6.415, 8.625, 17.965], [4.587, 6.294, 16.268], [1.122, 2.948, 20.164], [4.734, 10.216, 16.444], [3.505, 5.158, 12.446], [3.23, 8.148, 15.515], [9.089, 1.0, 19.154], [2.812, 4.375, 9.695], [7.567, 5.327, 16.164], [7.174, 6.325, 13.786], [9.429, 6.825, 16.587], [9.7, 1.599, 14.722], [5.808, 3.919, 13.256], [6.306, 0.59, 12.57], [9.803, 8.052, 14.208], [3.537, 2.178, 16.267], [6.962, 1.222, 14.953], [8.373, 3.32, 19.477]]}, "structure_after_r2SCAN": {"cell_angstrom": [10.5, 10.5, 29.0], "elements": "Si O O Si O O O O O O O O O O Si O O O O Si O Si O Si O O O Si O O Si O Si Si O O O O O Si O O Si Si Si Si Si O O O O O O Si Si O O O Si Si Si Si O O O O O O Si Si O O O O Hf O O Hf Hf O O Hf O O O O O Hf Hf O O Hf Hf O O Hf O O O O O Hf O O O Hf Hf Hf O O Hf O O O Hf O O O O O O O O Hf O Hf Hf Hf Hf O O O O O O O O Hf Hf Hf Hf O O O O O Ba O Ba Ba O O Ba Rb Ba Rb Ba O O", "tags": "100111110011010010000000101011011001100100010100000110010011110011111001221221222221111112221121211121212221121212221122112211212111221212221111111111111111111", "positions_angstrom": [[5.993, 5.887, 9.567], [6.033, 1.217, 6.125], [3.886, 8.082, 8.441], [1.956, 4.817, 13.19], [1.057, 1.483, 12.014], [8.922, 4.788, 11.392], [10.086, 0.491, 9.804], [6.676, 4.598, 10.18], [4.447, 2.524, 7.851], [1.002, 2.716, 5.088], [10.465, 7.0, 11.436], [7.522, 2.475, 11.394], [8.086, 0.843, 7.81], [1.381, 7.804, 9.474], [3.244, 1.565, 8.381], [6.092, 9.52, 7.657], [1.864, 0.82, 14.477], [9.304, 9.105, 7.86], [6.905, 5.936, 5.853], [1.547, 9.244, 5.692], [5.449, 5.414, 8.104], [9.769, 4.477, 8.32], [0.288, 3.91, 7.22], [2.596, 6.413, 5.815], [6.995, 8.212, 11.931], [10.462, 9.365, 5.412], [7.922, 9.641, 9.946], [6.982, 0.121, 6.827], [1.534, 6.05, 14.038], [4.717, 6.26, 10.532], [2.14, 1.703, 5.703], [1.062, 4.645, 11.77], [3.931, 6.613, 11.946], [4.805, 9.402, 8.628], [7.857, 9.764, 5.759], [8.857, 3.43, 9.154], [2.637, 7.509, 11.644], [8.753, 5.523, 7.63], [1.642, 5.239, 5.217], [2.283, 1.67, 13.175], [5.622, 3.816, 5.952], [9.032, 7.354, 5.796], [8.516, 5.862, 6.066], [6.857, 8.542, 10.38], [4.952, 2.414, 6.301], [0.003, 0.348, 11.46], [9.152, 8.893, 6.224], [4.192, 6.049, 5.795], [2.104, 0.169, 5.151], [2.278, 7.878, 5.11], [9.487, 4.816, 5.205], [2.835, 2.051, 9.8], [0.927, 9.467, 11.501], [5.515, 5.344, 6.468], [2.284, 7.912, 8.192], [5.396, 9.291, 10.14], [2.138, 6.531, 7.37], [2.01, 1.713, 7.339], [8.921, 10.348, 8.881], [1.211, 7.989, 11.064], [10.344, 5.423, 11.072], [8.0, 3.691, 10.556], [3.814, 0.082, 8.219], [1.738, 9.137, 7.295], [0.177, 5.227, 9.458], [9.248, 0.161, 12.395], [6.917, 7.204, 9.456], [3.827, 1.59, 12.78], [6.436, 7.561, 13.387], [0.465, 4.179, 5.63], [3.65, 2.209, 5.353], [4.806, 7.401, 13.018], [7.025, 9.804, 23.621], [1.777, 2.793, 23.638], [7.041, 7.892, 19.455], [1.777, 9.798, 23.626], [4.221, 6.29, 23.687], [2.092, 8.012, 19.511], [5.65, 2.794, 22.147], [9.465, 2.797, 23.684], [7.025, 2.801, 23.614], [0.404, 9.799, 22.154], [9.466, 6.301, 23.678], [0.66, 9.792, 19.955], [8.822, 9.936, 16.404], [6.055, 9.81, 19.983], [3.545, 1.1, 18.396], [6.72, 10.113, 16.061], [6.772, 4.532, 19.546], [1.777, 6.301, 23.637], [4.221, 2.788, 23.682], [0.407, 2.8, 22.163], [1.696, 4.666, 19.523], [8.049, 6.018, 18.944], [9.79, 4.548, 21.869], [4.619, 9.797, 18.301], [1.813, 8.046, 21.674], [0.797, 8.156, 17.842], [6.593, 8.773, 14.42], [8.907, 8.378, 18.994], [7.062, 8.048, 21.669], [9.843, 6.582, 18.199], [9.788, 8.05, 21.863], [0.568, 6.424, 20.02], [1.816, 4.551, 21.681], [8.32, 8.049, 23.251], [3.069, 1.041, 23.26], [7.06, 1.256, 19.521], [2.944, 4.243, 18.03], [7.063, 4.556, 21.665], [1.971, 0.855, 19.556], [4.22, 9.791, 23.685], [5.743, 6.339, 19.985], [9.466, 9.799, 23.677], [8.316, 1.048, 23.248], [7.06, 1.049, 21.663], [0.748, 1.005, 17.829], [0.096, 4.614, 18.276], [9.789, 1.052, 21.864], [4.533, 1.042, 21.863], [3.581, 8.0, 17.984], [9.235, 2.931, 16.492], [4.539, 4.545, 21.872], [3.069, 8.04, 23.26], [5.784, 2.771, 20.07], [4.214, 5.829, 17.901], [8.317, 4.548, 23.252], [9.958, 9.822, 18.064], [5.651, 9.794, 22.152], [6.301, 0.731, 17.79], [3.198, 9.671, 19.871], [3.021, 6.212, 19.651], [1.813, 1.053, 21.675], [4.537, 8.042, 21.869], [5.806, 4.6, 17.834], [7.026, 6.3, 23.63], [2.055, 3.298, 13.73], [0.407, 6.299, 22.16], [5.656, 6.295, 22.157], [3.072, 4.542, 23.265], [9.88, 2.647, 18.249], [6.284, 8.462, 17.748], [4.19, 6.032, 16.006], [0.932, 2.716, 19.945], [4.614, 10.038, 16.249], [3.444, 5.13, 12.4], [2.99, 8.084, 15.398], [8.931, 0.791, 18.999], [2.78, 4.374, 9.685], [7.581, 4.936, 15.971], [7.102, 6.178, 13.693], [9.32, 6.527, 16.388], [9.745, 1.312, 14.7], [5.671, 3.769, 13.224], [6.329, 0.5, 12.512], [9.673, 7.894, 14.173], [3.617, 2.151, 16.204], [6.867, 1.13, 14.86], [8.165, 3.12, 19.204]]}, "run_times": ["melt and quench of 2 cells with the learned potential PET-MAD, 64 runs (159 atoms): 1,761 to 6,635 s each on 4 vCPUs (AMD EPYC, Intel Xeon).", "r²SCAN relaxation, 123 runs (159 atoms): 126 to 4,817 s each on 16 vCPUs (AMD EPYC, Intel Xeon).", "HSE06 single point, 4 runs (159 atoms): 655 to 1,001 s each on 16 vCPUs (Intel Xeon)."]}